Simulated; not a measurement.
{"formula": "Na2LiBr3", "space_group": "C2/m", "property": "band gap", "method": {"name": "HSE06, without phonons or spin–orbit coupling, but for the values that name the coupling", "program": "dft"}, "notes": ["The change that spin–orbit coupling makes to the gap is from HSE06 made self-consistent with it."], "structure": {"cell": {"a": 7.038, "b": 12.196, "c": 7.058, "beta": 109.42}, "sites": [["Na", "2a", 0, 0, 0], ["Na", "2d", 0, 0.5, 0.5], ["Na", "4g", 0, 0.3358, 0], ["Li", "4h", 0, 0.1685, 0.5], ["Br", "4i", 0.2351, 0, 0.738], ["Br", "8j", 0.2484, 0.1723, 0.2634]], "relaxed_in": "r²SCAN+rVV10", "starting_structure": "a calculated one from the Alexandria database"}, "values": {"band_gap_eV": 5.66, "gap_type": "direct", "valence_top_at": "Γ", "conduction_bottom_at": "Γ", "least_direct_gap_eV": 5.66, "band_gap_with_spin_orbit_eV": 5.48, "least_direct_gap_with_spin_orbit_eV": 5.48}, "ground_state": {"method": "r²SCAN+rVV10", "program": "dft", "energy_above_hull_meV_per_atom": 11, "band_gap_eV": 5.19, "magnetic_order": "none"}, "notes_on_the_results": {"on_the_method": {"known_error": "In our tests on ten ionic halides to which it gave 4 to 6 eV, HSE06 was 1.1 to 2.6 eV narrower than the measured band gap."}}, "run_times": {"this_property": ["HSE06 single point with band energies, 2 runs (12 atoms): 9 s (18 k-points, bands at 4 k-points) and 13 s (3×3×3 k-mesh, bands at 5 k-points) on 16 vCPUs (Intel Xeon).", "r²SCAN+SOC single point with band energies (12 atoms, 3×3×3 k-mesh, with a search for the band edges over many further k-points): 5 s on 16 vCPUs (Intel Xeon).", "HSE06+SOC single point (12 atoms, 18 k-points): 34 s on 16 vCPUs (Intel Xeon).", "r²SCAN single point, 2 runs (12 atoms): 9 s (36 k-points) and 15 s (135 k-points) on 4 vCPUs (Intel Xeon).", "r²SCAN single point with band energies (12 atoms, 36 k-points, bands at 64 k-points): 9 s on 16 vCPUs (Intel Xeon).", "r²SCAN single point with band energies (12 atoms, 36 k-points, bands at 11 k-points): 8 s on 4 vCPUs (Intel Xeon).", "Together these used 21 vCPU-minutes."]}}